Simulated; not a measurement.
{"material": "amorphous Hf₆₂Al₂₄La₁₄ oxide", "family": "amorphous high-κ oxides", "design": {"base": "Hf", "second": "La", "second_percent": 14, "third": "Al", "third_percent": 24, "fourth": null, "fourth_percent": 0, "nitrogen": 0}, "nominal_atomic_percent": {"Al": 8.54, "Hf": 22.06, "La": 4.98, "O": 64.41}, "method": "One cell of this glass, which learned potentials quenched from the melt and DFT then relaxed. One cell's values scatter about the glass's. Springs kept the hot anions from pairing. So fast a quench leaves more disorder than a real glass has, and the composition may really crystallise or unmix. VASP then calculated the cells in r²SCAN+rVV10 at one k-point, without spin. A cell counts as relaxed if no force is over 0.15 eV/Å. A learned potential proposes how the ions follow a strain or a field, and directions in which it slides are pinned. That can leave one cell's modulus a fifth too high. The moduli are Voigt's averages, an upper bound. Neighbours are counted within 1.32 times the cation's usual distance to its three nearest anions, and their means are over the cations. The mean bond length averages each kind of bond's median. The formation energy is from the elements' crystals and molecules, whose runs had their own cutoff and k-meshes, with no correction. The electrons' responses are plain r²SCAN's. The spectrum is of independent electrons on a finer mesh, with the empty bands raised by HSE06's shift. Tauc's line is fitted where α is 30,000 to 200,000 per cm, and no gap is given where it ends well below the cells' lowest transitions. The index is at 633 nm, from ε∞ in a finite field, with that spectrum's dispersion.", "check_against_measurements": {"summary": "Against measurements on dense films and bulk glasses of oxides and oxynitrides, this method's mean error, and its root-mean-square error in a change, were: density 1% low and 5% (45 cases); Young's modulus 18% low and 21% (29 cases); index 1% high and 3% (34 cases); dielectric constant κ 3% low and 37% (76 cases); Tauc gap 13% low and 23% (31 cases, and 1 with no value). Over amorphous materials of all sorts, they were 1% high and 2% for 50 bond lengths, and 1% high and 13% for 53 coordination numbers. No formation energy or thermal conductivity was compared.", "properties": {"density": {"bar": "met", "least_change_taken_as_resolved": "12%"}, "Young's modulus": {"bar": "missed, with an error in a change of 21% (23% among films), against a bar of 11% and 64% for predicting no change", "least_change_taken_as_resolved": "26%"}, "refractive index": {"bar": "missed, with an error in a change of 4.1% among films, against a bar of 3.5% and 19% for predicting no change", "least_change_taken_as_resolved": "7%"}, "dielectric constant κ": {"bar": "missed, with an error in a change of 37% (45% among films), against a bar of 15% and 90% for predicting no change", "least_change_taken_as_resolved": "57%"}, "Tauc gap": {"bar": "missed, with an error in a change of 23%, against a bar of 9% and 39% for predicting no change", "least_change_taken_as_resolved": "26%"}, "mean bond length": {"bar": "missed, with an error in a change of 2.7% among films, against a bar of 2% and 22% for predicting no change", "least_change_taken_as_resolved": "4%"}, "mean coordination number": {"bar": "missed, with an error in a change of 13% (15% among films), against a bar of 10% and 69% for predicting no change", "least_change_taken_as_resolved": "17%"}}}, "atoms_in_the_cell": {"Al": 7, "Hf": 22, "La": 5, "O": 62}, "density_g_per_cm3": 8.079, "youngs_modulus_gpa": 133.546, "mean_coordination": 6.235, "mean_bond_length_angstrom": 2.161, "formation_energy_ev_per_atom": -3.66, "static_dielectric_constant": 18.678, "refractive_index": 2.03, "tauc_gap_ev": 5.717, "bulk_modulus_gpa": 122.432, "shear_modulus_gpa": 50.655, "electronic_dielectric_constant": 4.014, "hse06_gap_between_levels_at_gamma_ev": 5.479, "failures": [], "structure_from_the_learned_potential": {"cubic_cell_side_angstrom": 10.644, "positions_angstrom": {"Al": [[8.065, 3.712, 3.591], [2.438, 2.61, 4.044], [9.062, 7.669, 7.875], [3.643, 6.425, 10.158], [2.359, 3.353, 9.758], [0.594, 0.701, 9.963], [8.478, 2.425, 6.171]], "Hf": [[1.47, 6.4, 7.893], [5.77, 1.367, 2.834], [7.938, 9.889, 5.166], [8.068, 2.737, 0.521], [8.572, 0.453, 8.179], [5.132, 0.884, 9.995], [10.007, 3.89, 8.71], [7.217, 5.195, 6.412], [4.18, 9.805, 5.269], [5.67, 4.182, 9.111], [2.523, 7.711, 2.886], [2.769, 0.717, 1.654], [3.817, 5.708, 5.737], [0.779, 8.983, 5.35], [4.732, 8.659, 0.959], [9.875, 7.552, 3.032], [0.237, 4.625, 1.669], [1.449, 1.51, 7.139], [2.774, 9.15, 8.177], [8.335, 9.679, 0.302], [6.236, 7.432, 3.793], [4.832, 2.583, 6.387]], "La": [[10.216, 1.103, 3.027], [6.059, 8.311, 8.057], [7.727, 6.356, 0.369], [0.0, 4.732, 5.067], [4.524, 4.627, 2.136]], "O": [[9.234, 5.903, 2.123], [8.066, 8.227, 3.856], [5.014, 4.595, 7.131], [1.759, 4.117, 0.596], [8.675, 0.866, 1.131], [2.379, 7.402, 9.44], [6.796, 3.168, 6.002], [6.712, 8.766, 1.054], [2.772, 9.305, 1.563], [4.423, 9.906, 7.242], [7.261, 5.134, 8.516], [1.337, 2.582, 5.509], [6.27, 1.795, 0.738], [3.815, 2.356, 2.641], [9.519, 4.434, 10.55], [3.659, 7.19, 7.23], [4.721, 8.632, 3.171], [6.569, 4.249, 0.288], [0.906, 0.906, 0.987], [1.079, 3.562, 3.191], [7.285, 0.371, 3.631], [7.746, 7.082, 6.864], [6.043, 8.992, 5.455], [9.095, 4.049, 6.871], [4.773, 1.051, 4.845], [1.982, 0.92, 3.484], [7.589, 0.844, 6.436], [9.153, 3.325, 2.17], [3.604, 6.093, 3.766], [1.76, 0.012, 8.869], [8.571, 2.372, 9.254], [9.081, 2.608, 4.554], [3.374, 1.884, 10.451], [3.184, 2.364, 7.581], [9.819, 10.402, 9.597], [5.785, 6.205, 5.292], [3.596, 6.843, 1.228], [2.737, 8.414, 4.842], [9.91, 10.265, 4.854], [5.287, 7.059, 9.958], [8.852, 9.33, 7.142], [0.814, 8.846, 3.269], [1.013, 6.336, 2.554], [5.607, 2.279, 8.537], [8.209, 5.149, 4.577], [6.218, 6.226, 2.262], [6.949, 10.52, 9.311], [10.417, 7.252, 5.06], [10.12, 6.248, 8.173], [8.239, 8.06, 9.421], [9.95, 1.653, 7.166], [2.14, 10.451, 6.262], [9.493, 8.565, 1.353], [3.756, 3.633, 4.997], [0.793, 2.316, 9.214], [1.846, 5.565, 6.126], [4.303, 9.593, 9.772], [6.495, 3.222, 3.003], [4.79, 0.113, 1.438], [1.034, 8.33, 7.327], [3.813, 4.687, 9.829], [1.36, 4.512, 8.628]]}}, "structure_relaxed_by_dft": {"cubic_cell_side_angstrom": 10.605, "positions_angstrom": {"Al": [[8.0, 3.706, 3.561], [2.424, 2.511, 3.983], [9.4, 7.794, 7.9], [3.605, 6.386, 10.146], [2.35, 3.346, 9.76], [0.565, 0.692, 9.919], [8.435, 2.489, 6.144]], "Hf": [[1.473, 6.318, 7.891], [5.754, 1.313, 2.81], [7.879, 9.835, 5.172], [8.002, 2.826, 0.462], [8.36, 0.583, 8.169], [5.088, 0.903, 9.953], [10.053, 3.873, 8.626], [7.499, 5.353, 6.312], [4.134, 9.729, 5.287], [5.597, 4.17, 8.938], [2.574, 7.596, 2.919], [2.748, 0.624, 1.657], [3.8, 5.649, 5.751], [0.797, 8.837, 5.358], [4.747, 8.6, 0.952], [9.799, 7.612, 3.057], [0.21, 4.651, 1.617], [1.415, 1.4, 7.098], [2.824, 9.062, 8.274], [8.339, 9.686, 0.327], [6.122, 7.301, 3.834], [4.827, 2.539, 6.302]], "La": [[10.089, 0.946, 2.956], [6.23, 8.135, 7.919], [7.639, 6.338, 0.242], [0.127, 4.646, 4.909], [4.56, 4.521, 2.051]], "O": [[9.402, 6.227, 1.704], [7.957, 8.138, 3.883], [4.582, 4.425, 7.172], [1.731, 4.259, 0.523], [8.603, 1.008, 1.03], [2.29, 7.34, 9.483], [6.78, 3.367, 6.113], [6.749, 8.67, 1.018], [2.766, 9.188, 1.585], [4.448, 9.727, 7.251], [6.894, 5.514, 8.332], [1.334, 2.493, 5.463], [6.174, 1.873, 0.749], [3.786, 2.268, 2.605], [9.504, 4.338, 10.471], [3.495, 7.125, 7.308], [4.719, 8.599, 3.163], [6.498, 4.276, 0.171], [0.895, 0.859, 0.983], [1.073, 3.414, 3.064], [7.327, 0.368, 3.582], [8.159, 7.126, 6.805], [6.016, 8.942, 5.449], [9.154, 4.114, 6.783], [4.778, 0.989, 4.795], [1.998, 0.781, 3.499], [7.48, 0.95, 6.35], [9.04, 3.502, 2.135], [3.921, 6.097, 3.77], [1.658, 10.535, 8.814], [8.364, 2.541, 9.096], [9.01, 2.606, 4.509], [3.321, 1.9, 10.414], [3.241, 2.015, 7.4], [9.689, 10.498, 9.521], [5.813, 6.292, 5.599], [3.594, 6.758, 1.258], [2.784, 8.226, 4.903], [9.879, 10.102, 4.874], [5.192, 7.153, 9.936], [8.589, 9.423, 7.197], [0.899, 8.727, 3.318], [1.054, 6.165, 2.784], [5.591, 2.229, 8.46], [8.244, 5.229, 4.387], [6.276, 6.143, 2.265], [6.855, 10.462, 9.368], [10.347, 7.164, 5.016], [10.118, 6.05, 8.332], [8.497, 8.089, 9.473], [9.864, 1.714, 7.162], [2.121, 10.236, 6.299], [9.49, 9.167, 1.795], [3.711, 3.592, 4.897], [0.818, 2.292, 9.189], [1.818, 5.61, 6.04], [4.152, 9.616, 9.788], [6.418, 3.19, 3.058], [4.797, 0.069, 1.412], [0.614, 8.207, 7.423], [3.848, 4.648, 9.852], [1.511, 4.393, 8.463]]}}, "run_times": ["melt and quench on the learned potential PET-MAD-S 1.6 (with VASP's single points, to correct its pressure), 6 runs (96 to 104 atoms): 3,396 to 7,679 s each on 4 vCPUs (AMD EPYC, Intel Xeon).", "r²SCAN+rVV10 relaxation in VASP, 6 runs (96 to 104 atoms): 369 to 1,918 s each on 16 vCPUs (AMD EPYC, Intel Xeon).", "r²SCAN response to a field in VASP, 4 runs (96 to 104 atoms): 1,145 to 2,404 s each on 16 vCPUs (AMD EPYC, Intel Xeon).", "r²SCAN+rVV10 force constants in VASP, 4 runs (96 to 104 atoms): 622 to 1,800 s each on 16 vCPUs (AMD EPYC, Intel Xeon).", "r²SCAN+rVV10 elastic constants in VASP, 6 runs (96 to 104 atoms): 1,087 to 6,030 s each on 16 vCPUs (AMD EPYC).", "HSE06 levels in VASP, 4 runs (96 to 104 atoms): 297 to 467 s each on 16 vCPUs (AMD EPYC).", "r²SCAN optical spectrum in VASP, 4 runs (96 to 104 atoms): 729 to 2,515 s each on 16 vCPUs (AMD EPYC, Intel Xeon)."]}